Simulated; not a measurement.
{"formula": "Ta6NiRh5", "space_group": "Immm", "property": "plasma frequency and Fermi velocity", "method": {"name": "r²SCAN", "program": "The DFT code and BoltzTraP2 26.3.1", "known_error": "In our tests on 28 metals, its plasma frequencies missed the measured ones by 13% in the median and were mostly too high, most of all in the magnets Fe and FeSn, at 1.7 and 2.6 times the measured."}, "notes": ["BoltzTraP2 interpolated the bands from 9837 irreducible k-points. The sums over the Fermi surface are at 300 K, without spin–orbit coupling. The plasma frequency is Drude's, unscreened. All electrons are taken to have one mean free path λ, which isn't calculated. Correlations that make electrons heavier are left out."], "values": {"plasma_frequency_eV": 6.08, "rms_fermi_velocity_1e5_m_per_s": 5.52, "resistivity_times_mean_free_path_1e-16_ohm_m2": 7.79, "lowest_plasma_frequency_eV": 5.85, "highest_plasma_frequency_eV": 6.21, "resistivity_times_mean_free_path_along_best_axis_1e-16_ohm_m2": 7.17, "resistivity_times_mean_free_path_along_worst_axis_1e-16_ohm_m2": 8.74}, "structure": {"cell": {"a": 4, "b": 7.678, "c": 11.998}, "sites": [["Ta", "4g", 0, 0.2465, 0], ["Ta", "8l", 0, 0.2516, 0.3345], ["Ni", "2b", 0, 0.5, 0.5], ["Rh", "2c", 0.5, 0.5, 0], ["Rh", "4i", 0, 0, 0.163], ["Rh", "4j", 0.5, 0, 0.3326]], "relaxed_in": "r²SCAN", "starting_structure": "a calculated one from the Alexandria database"}, "ground_state": {"method": "r²SCAN", "program": "dft", "energy_above_hull_meV_per_atom": 45, "magnetic_order": "none"}, "notes_on_the_results": {"notes": ["The plasma frequency is 6.21 eV along b, 6.18 along a and 5.85 along c, with a root mean square of 6.08. On their own k-mesh, these sums have 0.71 states per eV and atom at the Fermi level.", "The resistivity times λ is 7.17 × 10⁻¹⁶ Ω m² along b, 7.63 along a and 8.74 along c, with a harmonic mean of 7.79."]}, "run_times": {"this_property": ["r²SCAN single point with band energies, 25 runs (12 atoms, 288 k-points): from 8 s (bands at 76 k-points) to 65 s (bands at 894 k-points) on 16 vCPUs (AMD EPYC), summing to 14 min.", "BoltzTraP2, band interpolation and Boltzmann transport, 4 runs (12 atoms): from 6 s (10 bands, 76 irreducible k-points) to 15 s (11 bands, 1,258 irreducible k-points) on 4 vCPUs (Intel Xeon), summing to 36 s.", "BoltzTraP2, band interpolation and Boltzmann transport, 2 runs (12 atoms, 11 bands): 43 s (3,449 irreducible k-points) and 6.3 min (9,837 irreducible k-points) on 32 vCPUs (AMD EPYC).", "Together these used 7.6 vCPU-hours."]}}